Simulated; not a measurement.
{"formula": "NiRuSn4", "space_group": "I4/mcm", "property": "orbital make-up of the electronic states", "method": {"name": "r²SCAN, with Löwdin's projections of the states", "program": "our DFT code", "known_error": "In our tests on 61 crystals, our DFT code and VASP agreed within 0.05 eV on a centre and 1 point on a share nine times in ten, but another choice of orbitals often changes a share by 10 to 60% of itself, and typically moves a centre by 0.1 eV, or by 0.3 for an early metal's d and 0.7 for a metal's p."}, "notes": ["Our DFT code projects the states on free atoms' orbitals, made orthogonal by Löwdin's method, and our own script averages over energy, so counts and shares are approximate.", "A shell's centre is the mean energy of the middle 80% of its filled states, over all its element's atoms, and its marks are the means around their 10% and 90% points. Its count includes its share of the bonds, so a formally empty shell has one too.", "Energies are from the Fermi level, and states are counted down to −12 eV, or −17 for Sn 5s and Sn 5p. A shell may have gaps between its marks, so its centre is a mean and needn't be a level. Weight in a distant band can pull a mark far out, and the centre too.", "Densities of states are of both spins, and are converged to about 5%, except beside narrow peaks and in dips. Those at the Fermi level are averaged over about 0.1 eV, so beside a steep edge they take in its tail.", "The rest of the states lies in shells that aren't named, such as most elements' outer s, or in no orbital, as between the atoms. Most metals' empty p shells aren't projected on, so their neighbours' counts and shares take in part of that weight.", "These states are calculated without spin–orbit coupling, which would split Sn 5p.", "The remaining notes are on the crystal's structure and ground state.", "r²SCAN puts grey tin, the reference for Sn, about 0.1 eV per atom too far below white tin, the metal (against the real difference in Mehl et al., arXiv:2010.07168). So a metal's formation energy can be about 0.1 eV too high for each Sn atom, as our fit to measured intermetallics also finds, with a wide scatter. That changes its energy above the hull only where elemental Sn is a competing phase."], "structure": {"cell": {"a": 6.434, "c": 11.274}, "sites": [["Ni", "4c", 0, 0, 0], ["Ru", "4a", 0, 0, 0.25], ["Sn", "16l", 0.1621, 0.6621, 0.1304]], "relaxed_in": "r²SCAN", "starting_structure": "a calculated one from the Alexandria database"}, "values": {"filled_shells": {"Ni 3d": {"electrons_per_atom": 8.9, "centre_eV": -1.71, "lower_mark_eV": -3.0, "upper_mark_eV": -0.8}, "Ru 4d": {"electrons_per_atom": 7.6, "centre_eV": -2.41, "lower_mark_eV": -4.9, "upper_mark_eV": -0.8}, "Sn 5s": {"electrons_per_atom": 1.4, "centre_eV": -7.51, "lower_mark_eV": -10.6, "upper_mark_eV": -2.8}, "Sn 5p": {"electrons_per_atom": 2.6, "centre_eV": -3.77, "lower_mark_eV": -8.6, "upper_mark_eV": -0.9}}, "states_at_the_fermi_level_per_eV_per_atom": 0.41, "mean_states_per_eV_per_atom_in_ranges_from_the_fermi_level": {"−1.5 to 0 eV": 0.92, "−0.3 to 0 eV": 0.44, "0 to 0.3 eV": 0.4, "0 to 1.5 eV": 0.35}, "shares_at_the_fermi_level_percent": {"Sn 5p": 37, "Ni 3d": 25, "Ru 4d": 25, "Sn 5s": 8, "the rest": 5}, "states_at_the_fermi_level_per_eV_per_atom_of_its_element": {"Ni 3d": 0.62, "Ru 4d": 0.62, "Sn 5s": 0.048, "Sn 5p": 0.23}}, "ground_state": {"method": "r²SCAN", "program": "our DFT code", "energy_above_hull_meV_per_atom": 91, "magnetic_order": "none"}, "notes_on_the_results": {"notes": ["Within 1.5 eV of the Fermi level the density of states, per eV and atom and averaged over about 0.1 eV, is highest (1.56) at −1.45 eV. It stays above half of that from −2.73 to −0.73 eV, which reaches beyond those 1.5 eV. Within 1.5 eV of the Fermi level it is lowest (0.27) at +0.90 eV."]}, "run_times": {"this_property": ["Our DFT code, r²SCAN single point with density of states (12 atoms, 7×7×7 k-mesh, 12×12×12 k-mesh for the density of states): 15 s on 16 vCPUs (AMD EPYC)."]}}